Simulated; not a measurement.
{"series": "a molecule that takes the H off one passivated site (at H124, a dangling bond on Si, backed by three Si (a centre of the Pb family)) in a stack of SiO₂ on strained Si₀.₇₅Ge₀.₂₅(110), by the molecule", "what_changes": "the molecule", "about": "These values are gathered from the members' own records, and the series may have further members that aren't given here. A pair of members is compared in the methods that have both. The methods disagree on it if two put it in opposite orders, each by more than any stated margin, and it's otherwise too close to tell if one is within that margin. Signs are counted likewise. A percentage is null where the mean size is within the margin. Agreement between methods doesn't show that they're right.", "quantities": [{"quantity": "the barrier from the start, in eV", "methods_and_checks": [{"for": ["HF"], "about": "Plane-wave PAW DFT, with waves that fade out about a cutoff of 510 eV and end at 561, the one k-point (¼, ¼, ¼) and 0.01 eV of Gaussian smearing. A learned potential proposed each route, and r²SCAN and HSE06 each relaxed its ends and its elastic band, unless a member's note says otherwise. The other hybrids are single points on HSE06's path, and the other functionals on r²SCAN's. Each member has its own lowest route, so the partner atoms can differ, as well as what the series changes. A route has a start and an end. Each is this route's own local minimum, with the reactants or the products side by side, and their lowest form can lie well under it. A site alone was relaxed once from the clean stack's structure, with no search for lower forms. Against 10 measured activation energies of H₂'s reaction with dangling bonds and of the H's loss, with zero-point terms, HSE06 was 0.35 eV off on average (16% of their size). That missed our marks, but beat predicting no change between like cases. The others' mean misses were: HISS 0.36 eV (17%), r²SCAN 0.39 eV (18%). At the Si and Ge of a channel, its barriers counted from H₂ in the gas were on average 0.33 eV too low (21%), and its energies to free an H atom 0.48 eV too high (18%). Some of the measured barriers count from H₂ dissolved in the oxide, which could move that first error by 0.1 eV (6%) either way. Those are all in Si, SiGe, SiC or SiO₂, and no other material's, passivant's or step's energy was checked."}, {"for": ["H₂", "H₂O"], "about": "Plane-wave PAW DFT, with waves that fade out about a cutoff of 510 eV and end at 561, the one k-point (¼, ¼, ¼) and 0.01 eV of Gaussian smearing. A learned potential proposed each route, and r²SCAN and HSE06 each relaxed its ends and its elastic band, unless a member's note says otherwise. The other hybrids are single points on HSE06's path, and the other functionals on r²SCAN's. Each member has its own lowest route, so the partner atoms can differ, as well as what the series changes. A route has a start and an end. Each is this route's own local minimum, with the reactants or the products side by side, and their lowest form can lie well under it. Against 10 measured activation energies of H₂'s reaction with dangling bonds and of the H's loss, with zero-point terms, HSE06 was 0.35 eV off on average (16% of their size). That missed our marks, but beat predicting no change between like cases. The others' mean misses were: HISS 0.36 eV (17%), r²SCAN 0.39 eV (18%). At the Si and Ge of a channel, its barriers counted from H₂ in the gas were on average 0.33 eV too low (21%), and its energies to free an H atom 0.48 eV too high (18%). Some of the measured barriers count from H₂ dissolved in the oxide, which could move that first error by 0.1 eV (6%) either way. Those are all in Si, SiGe, SiC or SiO₂, and no other material's, passivant's or step's energy was checked."}], "members": [{"member": "HF", "note": "In HSE06 and r²SCAN the program warned that an end may lie above its minimum, which would make the barrier from it too low. In HSE06 the path dips at least 0.07 eV under its start on that side of the top, so the barrier from that dip is higher. In r²SCAN another route's end, with the products placed otherwise, lies 0.68 eV under this one's, so the barrier from there is that much higher.", "HSE06": 1.42, "HISS": 1.55, "r²SCAN": 1.31, "r²SCAN+rVV10": 1.31, "RPBE": 1.16}, {"member": "H₂", "HSE06": 2.43, "HISS": 2.65, "r²SCAN": 2.4, "r²SCAN+rVV10": 2.39, "RPBE": 2.22}, {"member": "H₂O", "note": "In HSE06 and r²SCAN the step between the relaxed ends differs from its name, as Si147–O233 also breaks. In r²SCAN another route's start, with the reactants placed otherwise, lies 0.06 eV under this one's, so the barrier from there is that much higher. In r²SCAN another route's end, with the products placed otherwise, lies 0.46 eV under this one's, so the barrier from there is that much higher.", "HSE06": 1.23, "HISS": 1.42, "r²SCAN": 1.23, "r²SCAN+rVV10": 1.22, "RPBE": 1.0}], "agreement": {"margin": 0.05, "all methods": {"on_each_member's_sign": {"agree": 3, "disagree": 0}, "on_each_pair's_order": {"agree": 3, "disagree": 0}}, "HISS against HSE06": {"on_each_member's_sign": {"agree": 3, "disagree": 0}, "on_each_pair's_order": {"agree": 3, "disagree": 0}, "mean_difference": 0.18, "mean_absolute_difference_as_percent_of_the_mean_size": 10.6, "mean_absolute_difference_in_changes_between_members_as_percent_of_their_mean_size": 7.5}, "r²SCAN against HSE06": {"on_each_member's_sign": {"agree": 3, "disagree": 0}, "on_each_pair's_order": {"agree": 3, "disagree": 0}, "mean_difference": -0.0467, "mean_absolute_difference_as_percent_of_the_mean_size": 2.8, "mean_absolute_difference_in_changes_between_members_as_percent_of_their_mean_size": 9.2}, "r²SCAN+rVV10 against HSE06": {"on_each_member's_sign": {"agree": 3, "disagree": 0}, "on_each_pair's_order": {"agree": 3, "disagree": 0}, "mean_difference": -0.0533, "mean_absolute_difference_as_percent_of_the_mean_size": 3.1, "mean_absolute_difference_in_changes_between_members_as_percent_of_their_mean_size": 8.3}, "RPBE against HSE06": {"on_each_member's_sign": {"agree": 3, "disagree": 0}, "on_each_pair's_order": {"agree": 3, "disagree": 0}, "mean_difference": -0.233, "mean_absolute_difference_as_percent_of_the_mean_size": 13.8, "mean_absolute_difference_in_changes_between_members_as_percent_of_their_mean_size": 4.2}}}, {"quantity": "the reverse barrier, in eV", "methods_and_checks": [{"for": ["HF"], "about": "Plane-wave PAW DFT, with waves that fade out about a cutoff of 510 eV and end at 561, the one k-point (¼, ¼, ¼) and 0.01 eV of Gaussian smearing. A learned potential proposed each route, and r²SCAN and HSE06 each relaxed its ends and its elastic band, unless a member's note says otherwise. The other hybrids are single points on HSE06's path, and the other functionals on r²SCAN's. Each member has its own lowest route, so the partner atoms can differ, as well as what the series changes. A route has a start and an end. Each is this route's own local minimum, with the reactants or the products side by side, and their lowest form can lie well under it. A site alone was relaxed once from the clean stack's structure, with no search for lower forms. Against 10 measured activation energies of H₂'s reaction with dangling bonds and of the H's loss, with zero-point terms, HSE06 was 0.35 eV off on average (16% of their size). That missed our marks, but beat predicting no change between like cases. The others' mean misses were: HISS 0.36 eV (17%), r²SCAN 0.39 eV (18%). At the Si and Ge of a channel, its barriers counted from H₂ in the gas were on average 0.33 eV too low (21%), and its energies to free an H atom 0.48 eV too high (18%). Some of the measured barriers count from H₂ dissolved in the oxide, which could move that first error by 0.1 eV (6%) either way. Those are all in Si, SiGe, SiC or SiO₂, and no other material's, passivant's or step's energy was checked."}, {"for": ["H₂", "H₂O"], "about": "Plane-wave PAW DFT, with waves that fade out about a cutoff of 510 eV and end at 561, the one k-point (¼, ¼, ¼) and 0.01 eV of Gaussian smearing. A learned potential proposed each route, and r²SCAN and HSE06 each relaxed its ends and its elastic band, unless a member's note says otherwise. The other hybrids are single points on HSE06's path, and the other functionals on r²SCAN's. Each member has its own lowest route, so the partner atoms can differ, as well as what the series changes. A route has a start and an end. Each is this route's own local minimum, with the reactants or the products side by side, and their lowest form can lie well under it. Against 10 measured activation energies of H₂'s reaction with dangling bonds and of the H's loss, with zero-point terms, HSE06 was 0.35 eV off on average (16% of their size). That missed our marks, but beat predicting no change between like cases. The others' mean misses were: HISS 0.36 eV (17%), r²SCAN 0.39 eV (18%). At the Si and Ge of a channel, its barriers counted from H₂ in the gas were on average 0.33 eV too low (21%), and its energies to free an H atom 0.48 eV too high (18%). Some of the measured barriers count from H₂ dissolved in the oxide, which could move that first error by 0.1 eV (6%) either way. Those are all in Si, SiGe, SiC or SiO₂, and no other material's, passivant's or step's energy was checked."}], "members": [{"member": "HF", "note": "In HSE06 and r²SCAN the program warned that an end may lie above its minimum, which would make the barrier from it too low. In HSE06 the path dips at least 0.07 eV under its start on that side of the top, so the barrier from that dip is higher. In r²SCAN another route's end, with the products placed otherwise, lies 0.68 eV under this one's, so the barrier from there is that much higher.", "HSE06": 1.3, "HISS": 1.37, "r²SCAN": 1.22, "r²SCAN+rVV10": 1.21, "RPBE": 1.26}, {"member": "H₂", "HSE06": 2.43, "HISS": 2.65, "r²SCAN": 2.4, "r²SCAN+rVV10": 2.39, "RPBE": 2.22}, {"member": "H₂O", "note": "In HSE06 and r²SCAN the step between the relaxed ends differs from its name, as Si147–O233 also breaks. In r²SCAN another route's start, with the reactants placed otherwise, lies 0.06 eV under this one's, so the barrier from there is that much higher. In r²SCAN another route's end, with the products placed otherwise, lies 0.46 eV under this one's, so the barrier from there is that much higher.", "HSE06": 0.98, "HISS": 1.14, "r²SCAN": 0.97, "r²SCAN+rVV10": 0.95, "RPBE": 0.9}], "agreement": {"margin": 0.05, "all methods": {"on_each_member's_sign": {"agree": 3, "disagree": 0}, "on_each_pair's_order": {"agree": 3, "disagree": 0}}, "HISS against HSE06": {"on_each_member's_sign": {"agree": 3, "disagree": 0}, "on_each_pair's_order": {"agree": 3, "disagree": 0}, "mean_difference": 0.15, "mean_absolute_difference_as_percent_of_the_mean_size": 9.6, "mean_absolute_difference_in_changes_between_members_as_percent_of_their_mean_size": 10.3}, "r²SCAN against HSE06": {"on_each_member's_sign": {"agree": 3, "disagree": 0}, "on_each_pair's_order": {"agree": 3, "disagree": 0}, "mean_difference": -0.04, "mean_absolute_difference_as_percent_of_the_mean_size": 2.5, "mean_absolute_difference_in_changes_between_members_as_percent_of_their_mean_size": 4.8}, "r²SCAN+rVV10 against HSE06": {"on_each_member's_sign": {"agree": 3, "disagree": 0}, "on_each_pair's_order": {"agree": 3, "disagree": 0}, "mean_difference": -0.0533, "mean_absolute_difference_as_percent_of_the_mean_size": 3.4, "mean_absolute_difference_in_changes_between_members_as_percent_of_their_mean_size": 4.1}, "RPBE against HSE06": {"on_each_member's_sign": {"agree": 3, "disagree": 0}, "on_each_pair's_order": {"agree": 3, "disagree": 0}, "mean_difference": -0.11, "mean_absolute_difference_as_percent_of_the_mean_size": 7.0, "mean_absolute_difference_in_changes_between_members_as_percent_of_their_mean_size": 11.7}}}, {"quantity": "the reaction energy, in eV", "methods_and_checks": [{"for": ["HF"], "about": "Plane-wave PAW DFT, with waves that fade out about a cutoff of 510 eV and end at 561, the one k-point (¼, ¼, ¼) and 0.01 eV of Gaussian smearing. A learned potential proposed each route, and r²SCAN and HSE06 each relaxed its ends and its elastic band, unless a member's note says otherwise. The other hybrids are single points on HSE06's path, and the other functionals on r²SCAN's. Each member has its own lowest route, so the partner atoms can differ, as well as what the series changes. A route has a start and an end. Each is this route's own local minimum, with the reactants or the products side by side, and their lowest form can lie well under it. A site alone was relaxed once from the clean stack's structure, with no search for lower forms. Against 10 measured activation energies of H₂'s reaction with dangling bonds and of the H's loss, with zero-point terms, HSE06 was 0.35 eV off on average (16% of their size). That missed our marks, but beat predicting no change between like cases. The others' mean misses were: HISS 0.36 eV (17%), r²SCAN 0.39 eV (18%). At the Si and Ge of a channel, its barriers counted from H₂ in the gas were on average 0.33 eV too low (21%), and its energies to free an H atom 0.48 eV too high (18%). Some of the measured barriers count from H₂ dissolved in the oxide, which could move that first error by 0.1 eV (6%) either way. Those are all in Si, SiGe, SiC or SiO₂, and no other material's, passivant's or step's energy was checked."}, {"for": ["H₂", "H₂O"], "about": "Plane-wave PAW DFT, with waves that fade out about a cutoff of 510 eV and end at 561, the one k-point (¼, ¼, ¼) and 0.01 eV of Gaussian smearing. A learned potential proposed each route, and r²SCAN and HSE06 each relaxed its ends and its elastic band, unless a member's note says otherwise. The other hybrids are single points on HSE06's path, and the other functionals on r²SCAN's. Each member has its own lowest route, so the partner atoms can differ, as well as what the series changes. A route has a start and an end. Each is this route's own local minimum, with the reactants or the products side by side, and their lowest form can lie well under it. Against 10 measured activation energies of H₂'s reaction with dangling bonds and of the H's loss, with zero-point terms, HSE06 was 0.35 eV off on average (16% of their size). That missed our marks, but beat predicting no change between like cases. The others' mean misses were: HISS 0.36 eV (17%), r²SCAN 0.39 eV (18%). At the Si and Ge of a channel, its barriers counted from H₂ in the gas were on average 0.33 eV too low (21%), and its energies to free an H atom 0.48 eV too high (18%). Some of the measured barriers count from H₂ dissolved in the oxide, which could move that first error by 0.1 eV (6%) either way. Those are all in Si, SiGe, SiC or SiO₂, and no other material's, passivant's or step's energy was checked."}], "members": [{"member": "HF", "note": "In HSE06 and r²SCAN the program warned that an end may lie above its minimum, which would make the barrier from it too low. In HSE06 the path dips at least 0.07 eV under its start on that side of the top, so the barrier from that dip is higher. In r²SCAN another route's end, with the products placed otherwise, lies 0.68 eV under this one's, so the barrier from there is that much higher.", "HSE06": 0.12, "HISS": 0.17, "r²SCAN": 0.09, "r²SCAN+rVV10": 0.1, "RPBE": -0.1}, {"member": "H₂", "HSE06": 0.0, "HISS": 0.0, "r²SCAN": 0.0, "r²SCAN+rVV10": 0.0, "RPBE": 0.0}, {"member": "H₂O", "note": "In HSE06 and r²SCAN the step between the relaxed ends differs from its name, as Si147–O233 also breaks. In r²SCAN another route's start, with the reactants placed otherwise, lies 0.06 eV under this one's, so the barrier from there is that much higher. In r²SCAN another route's end, with the products placed otherwise, lies 0.46 eV under this one's, so the barrier from there is that much higher.", "HSE06": 0.25, "HISS": 0.27, "r²SCAN": 0.26, "r²SCAN+rVV10": 0.28, "RPBE": 0.1}], "agreement": {"margin": 0.05, "all methods": {"on_each_member's_sign": {"agree": 1, "disagree": 1, "too_close_to_tell": 1}, "on_each_pair's_order": {"agree": 2, "disagree": 1}}, "HISS against HSE06": {"on_each_member's_sign": {"agree": 2, "disagree": 0, "too_close_to_tell": 1}, "on_each_pair's_order": {"agree": 3, "disagree": 0}, "mean_difference": 0.0233, "mean_absolute_difference_as_percent_of_the_mean_size": 18.9, "mean_absolute_difference_in_changes_between_members_as_percent_of_their_mean_size": 20.0}, "r²SCAN against HSE06": {"on_each_member's_sign": {"agree": 2, "disagree": 0, "too_close_to_tell": 1}, "on_each_pair's_order": {"agree": 3, "disagree": 0}, "mean_difference": -0.00667, "mean_absolute_difference_as_percent_of_the_mean_size": 10.8, "mean_absolute_difference_in_changes_between_members_as_percent_of_their_mean_size": 16.0}, "r²SCAN+rVV10 against HSE06": {"on_each_member's_sign": {"agree": 2, "disagree": 0, "too_close_to_tell": 1}, "on_each_pair's_order": {"agree": 3, "disagree": 0}, "mean_difference": 0.00333, "mean_absolute_difference_as_percent_of_the_mean_size": 13.5, "mean_absolute_difference_in_changes_between_members_as_percent_of_their_mean_size": 20.0}, "RPBE against HSE06": {"on_each_member's_sign": {"agree": 1, "disagree": 1, "too_close_to_tell": 1}, "on_each_pair's_order": {"agree": 2, "disagree": 1}, "mean_difference": -0.123, "mean_absolute_difference_as_percent_of_the_mean_size": 100.0, "mean_absolute_difference_in_changes_between_members_as_percent_of_their_mean_size": 88.0}}}, {"quantity": "the top's height over the separated reactants, with the site neutral, any molecule in the gas and any carrier at the band edge of Si₀.₇₅Ge₀.₂₅, in eV", "methods_and_checks": [{"for": ["HF"], "about": "Plane-wave PAW DFT, with waves that fade out about a cutoff of 510 eV and end at 561, the one k-point (¼, ¼, ¼) and 0.01 eV of Gaussian smearing. A learned potential proposed each route, and r²SCAN and HSE06 each relaxed its ends and its elastic band, unless a member's note says otherwise. The other hybrids are single points on HSE06's path, and the other functionals on r²SCAN's. Each member has its own lowest route, so the partner atoms can differ, as well as what the series changes. A route has a start and an end. Each is this route's own local minimum, with the reactants or the products side by side, and their lowest form can lie well under it. A site alone was relaxed once from the clean stack's structure, with no search for lower forms. Against 10 measured activation energies of H₂'s reaction with dangling bonds and of the H's loss, with zero-point terms, HSE06 was 0.35 eV off on average (16% of their size). That missed our marks, but beat predicting no change between like cases. The others' mean misses were: HISS 0.36 eV (17%), r²SCAN 0.39 eV (18%). At the Si and Ge of a channel, its barriers counted from H₂ in the gas were on average 0.33 eV too low (21%), and its energies to free an H atom 0.48 eV too high (18%). Some of the measured barriers count from H₂ dissolved in the oxide, which could move that first error by 0.1 eV (6%) either way. Those are all in Si, SiGe, SiC or SiO₂, and no other material's, passivant's or step's energy was checked."}, {"for": ["H₂", "H₂O"], "about": "Plane-wave PAW DFT, with waves that fade out about a cutoff of 510 eV and end at 561, the one k-point (¼, ¼, ¼) and 0.01 eV of Gaussian smearing. A learned potential proposed each route, and r²SCAN and HSE06 each relaxed its ends and its elastic band, unless a member's note says otherwise. The other hybrids are single points on HSE06's path, and the other functionals on r²SCAN's. Each member has its own lowest route, so the partner atoms can differ, as well as what the series changes. A route has a start and an end. Each is this route's own local minimum, with the reactants or the products side by side, and their lowest form can lie well under it. Against 10 measured activation energies of H₂'s reaction with dangling bonds and of the H's loss, with zero-point terms, HSE06 was 0.35 eV off on average (16% of their size). That missed our marks, but beat predicting no change between like cases. The others' mean misses were: HISS 0.36 eV (17%), r²SCAN 0.39 eV (18%). At the Si and Ge of a channel, its barriers counted from H₂ in the gas were on average 0.33 eV too low (21%), and its energies to free an H atom 0.48 eV too high (18%). Some of the measured barriers count from H₂ dissolved in the oxide, which could move that first error by 0.1 eV (6%) either way. Those are all in Si, SiGe, SiC or SiO₂, and no other material's, passivant's or step's energy was checked."}], "members": [{"member": "HF", "note": "In HSE06 and r²SCAN the program warned that an end may lie above its minimum, which would make the barrier from it too low. In HSE06 the path dips at least 0.07 eV under its start on that side of the top, so the barrier from that dip is higher. In r²SCAN another route's end, with the products placed otherwise, lies 0.68 eV under this one's, so the barrier from there is that much higher.", "HSE06": 2.09, "HISS": 2.14, "r²SCAN": 1.8, "r²SCAN+rVV10": 1.63, "RPBE": 2.39}, {"member": "H₂", "HSE06": 3.08, "HISS": 3.23, "r²SCAN": 2.99, "r²SCAN+rVV10": 2.89, "RPBE": 3.23}, {"member": "H₂O", "note": "In HSE06 and r²SCAN the step between the relaxed ends differs from its name, as Si147–O233 also breaks. In r²SCAN another route's start, with the reactants placed otherwise, lies 0.06 eV under this one's, so the barrier from there is that much higher. In r²SCAN another route's end, with the products placed otherwise, lies 0.46 eV under this one's, so the barrier from there is that much higher.", "HSE06": 1.94, "HISS": 2.03, "r²SCAN": 1.72, "r²SCAN+rVV10": 1.49, "RPBE": 2.37}], "agreement": {"margin": 0.05, "all methods": {"on_each_member's_sign": {"agree": 3, "disagree": 0}, "on_each_pair's_order": {"agree": 2, "disagree": 0, "too_close_to_tell": 1}}, "HISS against HSE06": {"on_each_member's_sign": {"agree": 3, "disagree": 0}, "on_each_pair's_order": {"agree": 3, "disagree": 0}, "mean_difference": 0.0967, "mean_absolute_difference_as_percent_of_the_mean_size": 4.1, "mean_absolute_difference_in_changes_between_members_as_percent_of_their_mean_size": 8.8}, "r²SCAN against HSE06": {"on_each_member's_sign": {"agree": 3, "disagree": 0}, "on_each_pair's_order": {"agree": 3, "disagree": 0}, "mean_difference": -0.2, "mean_absolute_difference_as_percent_of_the_mean_size": 8.4, "mean_absolute_difference_in_changes_between_members_as_percent_of_their_mean_size": 17.5}, "r²SCAN+rVV10 against HSE06": {"on_each_member's_sign": {"agree": 3, "disagree": 0}, "on_each_pair's_order": {"agree": 3, "disagree": 0}, "mean_difference": -0.367, "mean_absolute_difference_as_percent_of_the_mean_size": 15.5, "mean_absolute_difference_in_changes_between_members_as_percent_of_their_mean_size": 23.7}, "RPBE against HSE06": {"on_each_member's_sign": {"agree": 3, "disagree": 0}, "on_each_pair's_order": {"agree": 2, "disagree": 0, "too_close_to_tell": 1}, "mean_difference": 0.293, "mean_absolute_difference_as_percent_of_the_mean_size": 12.4, "mean_absolute_difference_in_changes_between_members_as_percent_of_their_mean_size": 24.6}}}]}